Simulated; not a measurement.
{"formula": "AgBi2InS5", "space_group": "Cmc2_1", "property": "point defect", "of": {"defect": "Bi on Ag's site"}, "method": {"name": "r²SCAN supercell at one k-point, searched from several starting structures in PBEsol, corrected for its size, and set against HSE06's band edges", "program": "VASP 6.6.1, with our DFT code for the band edges and the permittivity, and pydefect 0.10.1 for the correction"}, "notes": ["Charges from +4 to −4 were calculated, in a supercell of 54 atoms whose images lie 10.6 Å apart. There, at one mean-value k-point, away from Γ, VASP relaxed 37 defect structures with PBEsol, and then, with r²SCAN, the best at each charge that the defect held. A relaxation stops, often at its first step in the second functional, once it is predicted to gain under 4 meV more in the first or 8 meV in the second, and that gain is counted. One that runs out of steps may have up to 50 meV left. The size correction (after Kumagai and Oba) uses a static permittivity of 16 to 84 by axis.", "Only the nearest neighbours are listed, so longer bonds may be left out.", "The remaining notes are on the crystal's structure and ground state.", "r²SCAN puts Cu's and Ag's filled d levels too high, so such a compound's gap is typically 0.6 to 1.1 eV too narrow, and can close.", "With spin–orbit coupling a gap in r²SCAN is usually too narrow, so it needn't be nearer the real one than the gap without."], "caution": "Some of these results are doubtful; see the notes after them.", "structure": {"cell": {"a": 3.923, "b": 17.691, "c": 12.714}, "sites": [["Ag", "4a", 0, 0.0124, 0], ["Bi", "4a", 0, 0.347, 0.2778], ["Bi", "4a", 0, 0.4047, 0.7338], ["In", "4a", 0, 0.2937, 0.9828], ["S", "4a", 0, 0.0033, 0.6972], ["S", "4a", 0, 0.1453, 0.924], ["S", "4a", 0, 0.2064, 0.329], ["S", "4a", 0, 0.2192, 0.6136], ["S", "4a", 0, 0.4347, 0.9328]], "relaxed_in": "r²SCAN", "starting_structure": "a calculated one from the Alexandria database"}, "values": {"host_band_gap_eV": 1.86, "stable_charges": [2, -2, -4], "transition_levels": [{"charges": "+2/-2", "above_valence_band_eV": 1.47, "below_conduction_band_eV": 0.39}, {"charges": "-2/-4", "above_valence_band_eV": 1.63, "below_conduction_band_eV": 0.24}], "formation_energy_with_fermi_level_at_valence_band_top_eV": {"+2": -1.22, "+1": 0.42, "0": 2.04, "-1": 3.35, "-2": 4.66, "-3": 6.68, "-4": 7.91}, "formation_energy_with_fermi_level_in_mid_gap_eV": 0.65, "growth_for_these_energies": {"favours_the_defect": "most", "chemical_potentials_from_elements_at_0_K_eV": {"Bi": -0.04, "Ag": 0.0}, "in_equilibrium_with": ["the phases into which the crystal would decompose, in its place", "elemental Ag", "solid Bi₂S₃ from the Materials Project", "solid AgInS₂ from the Materials Project", "solid AgIn₅S₈ from the Materials Project"]}, "opposite_growth": {"chemical_potentials_from_elements_at_0_K_eV": {"Bi": -1.07, "Ag": -0.24}, "in_equilibrium_with": ["the phases into which the crystal would decompose, in its place", "elemental S", "solid Bi₂S₃ from the Materials Project", "solid AgBi₃S₅ from the Materials Project"], "adds_to_formation_energy_eV": 0.79}, "capture_of_a_carrier": {"charge_before": -4, "captures": "hole", "zero_phonon_line_eV": 1.23, "relaxation_energy_eV": 0.26, "mean_phonon_energy_meV": 19, "huang_rhys_factor": 13.6, "classical_barrier_to_nonradiative_capture_eV": 0.93, "emission_peak_if_radiative_eV": 0.98, "emission_width_at_300_K_eV": 0.28}}, "ground_state": {"method": "r²SCAN", "program": "our DFT code", "energy_above_hull_meV_per_atom": 46, "magnetic_order": "none"}, "notes_on_the_results": {"notes": ["Aligned by the mean electrostatic potential, HSE06's valence-band top lies 0.47 eV below r²SCAN's, and its conduction-band bottom 0.09 eV above r²SCAN's, whose gap is 1.30 eV with the supercell's settings. These values leave out spin–orbit coupling, which narrows the ground state's gap by 0.33 eV. Unless it is said below, a deep level stays put while those edges move, so its depth changes by that edge's shift.", "The level (+2/−2) takes more than one electron at once (negative U), and there the charge +1 lies 0.17 eV higher, 0 lies 0.32 eV higher and −1 lies 0.16 eV higher. The level (−2/−4) takes more than one electron at once (negative U), and there the charge −3 lies 0.39 eV higher.", "At a charge of +2, it has 4 S at 2.61 to 2.86 Å, where Ag had 4 S at 2.54 Å, and lies 0.3 Å off the site. At a charge of −2, it has 4 S at 2.67 to 3.19 Å and 2 Bi at 3.10 Å, where Ag had 4 S at 2.54 Å, and lies 0.9 Å off the site, and one S atom has moved 0.8 Å away from the defect's site. At a charge of −4, it has 4 S at 2.67 to 3.18 Å and 2 Bi at 3.05 to 3.10 Å, where Ag had 4 S at 2.54 Å, and lies 1.0 Å off the site, and 2 S atoms have moved 0.9 to 1.0 Å off their sites.", "These energies put the crystal 46 meV per atom above its competing phases of other formulas, so it is taken as level with them, which narrows the chemical potentials' range or fixes them.", "At a charge of −4 the defect can capture a hole from the valence-band top, which frees 1.23 eV. The atoms then move, by 4.0 amu^½ Å in mass-weighted distance, and give 0.26 eV to phonons, so the emission peaks at 0.98 eV. Of that relaxation, 0.02 eV is the correction for the cell's size, mostly for the ions' polarisation beyond it. The motion and its forces are only those within the cell. By the forces that set off that motion, the phonons' mean energy is 19 meV, and so the Huang–Rhys factor is 14. That makes the band 0.16 eV wide at half its height in the cold, and 0.28 eV at 300 K. The two states' parabolas cross 0.93 eV up, which is the classical barrier to capture without light. Any error in HSE06's gap passes into these energies. This capture is at the level (−3/−4), 1.23 eV above the valence-band top and 0.63 eV below the conduction-band bottom. That isn't among the levels above, since the state at a charge of −3 misses being stable by 0.39 eV where it comes nearest. In that state, with one unpaired electron and 44% of the atoms' spin on one Bi, it has 4 S at 2.67 to 3.05 Å and 1 Bi at 3.12 Å, where Ag had 4 S at 2.54 Å, and lies 0.8 Å off the site, and one S atom has moved 1.1 Å off its site. Stiff modes rule the phonons' mean energy, so the Huang–Rhys factor is a lower bound. In our tests in GaN, this method's emission peaks were 0.15 to 0.9 eV too low.", "At a charge of −4 at least one starting structure didn't settle, or rearranged the whole cell, and is left out. That near the conduction-band bottom, and at so high a charge, (−2/−4) may not lie in the gap at all, given the error of the correction for the cell's size.", "With the Fermi level less than 0.61 eV above the valence-band top its energy is below zero, so it would form until it had pushed the Fermi level back."], "on_the_method": {"known_error": "This sort of defect wasn't checked systematically, but donors' levels deeper than 0.1 eV were 0.4 eV from measured ones on average, and anion vacancies' 0.6 eV; formation energies were 0.5 eV off for Schottky and Frenkel pairs, nearly all in halides, and a like calculation of neutral oxygen vacancies was 0.8 eV off."}}, "run_times": {"this_property": ["Our DFT code, r²SCAN single point (18 atoms, 24 k-points): 15 s on 4 vCPUs (AMD EPYC).", "Our DFT code, HSE06 single point with band energies (18 atoms, 60 k-points, bands at 3 k-points): 4.1 min on 32 vCPUs (Intel Xeon).", "Our DFT code, r²SCAN single point with band energies (18 atoms, 81 k-points, bands at 4 k-points): 27 s on 4 vCPUs (AMD EPYC).", "Our DFT code, r²SCAN DFPT Γ-point phonons, permittivity and Born charges with their ground state (18 atoms, 81 k-points, further k-points of its own for the field's response): 2.9 min on 16 vCPUs (AMD EPYC).", "Our DFT code, r²SCAN DFPT Γ-point phonons with their ground state (18 atoms, 240 k-points): 4.5 min on 16 vCPUs (AMD EPYC).", "pydefect, finite-size charge corrections, 39 runs: 2 to 3 s each on 4 vCPUs (AMD EPYC), summing to 91 s.", "Its runs, timed or not, include those on the perfect crystal, and any on an element, but not those behind its hull of competing phases."]}}